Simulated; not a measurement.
{"formula": "ZrSnS3", "space_group": "Pnma", "property": "electric field gradients and quadrupole couplings", "method": {"name": "r²SCAN+rVV10", "program": "dft", "known_error": "In our tests on 74 crystals, 83 quadrupole couplings of various elements lay typically 10% from the measured ones, and within 25% four times in five, though small ones can be far off."}, "notes": ["The gradients are for atoms at rest. Vzz is the tensor's principal value of largest size. A coupling is the size of eQVzz/h, for the isotope's tabulated quadrupole moment Q (Stone, IAEA, INDC(NDS)-0833, 2021). A site's number counts its element's sites in the structure's order.", "Spin–orbit coupling is left out, which can move the gradients at and beside Sn. In our tests it moved some heavy elements' by next to nothing, and Bi's in Bi₂Se₃ by over half.", "The remaining notes are on the crystal's structure and ground state.", "The gap in r²SCAN+rVV10 is typically 20 to 30% too narrow, by our tests."], "structure": {"cell": {"a": 9.302, "b": 3.728, "c": 13.83}, "sites": [["Zr", "4c", 0.1622, 0.25, 0.0484], ["Sn", "4c", 0.0445, 0.25, 0.6715], ["S", "4c", 0.0113, 0.25, 0.8921], ["S", "4c", 0.1702, 0.25, 0.4928], ["S", "4c", 0.2719, 0.25, 0.2167]], "relaxed_in": "r²SCAN+rVV10", "starting_structure": "a measured one from the Crystallography Open Database"}, "values": {"sites": {"Zr": {"Vzz_1e21_V_per_m2": -1.05, "asymmetry": 0.09, "isotope": "91Zr", "quadrupole_coupling_size_MHz": 4.45, "highest_NQR_line_MHz": 1.33}, "Sn": {"Vzz_1e21_V_per_m2": -11.8, "asymmetry": 0.7}, "S1": {"Vzz_1e21_V_per_m2": -1.55, "asymmetry": 0.79, "Vzz_axis": "at 45° to its shortest bond (to Zr)", "isotope": "33S", "quadrupole_coupling_size_MHz": 2.59, "highest_NQR_line_MHz": 1.43}, "S2": {"Vzz_1e21_V_per_m2": 5.12, "asymmetry": 0.03, "Vzz_axis": "towards a neighbouring Sn", "isotope": "33S", "quadrupole_coupling_size_MHz": 8.59, "highest_NQR_line_MHz": 4.29}, "S3": {"Vzz_1e21_V_per_m2": -7.37, "asymmetry": 0.04, "Vzz_axis": "towards a neighbouring Zr", "isotope": "33S", "quadrupole_coupling_size_MHz": 12.4, "highest_NQR_line_MHz": 6.18}}}, "ground_state": {"method": "r²SCAN+rVV10", "program": "dft", "energy_above_hull_meV_per_atom": 0, "magnetic_order": "none"}, "notes_on_the_results": {"notes": ["By Löwdin's projections, S1's p orbital along the axis of Vzz holds 1.59 electrons, and the two across it 1.56 each on average; S2's p orbital along the axis of Vzz holds 1.48 electrons, and the two across it 1.59 each on average; S3's p orbital along the axis of Vzz holds 1.66 electrons, and the two across it 1.47 each on average. These counts move charge from anions to cations, so they compare only between sites with like neighbours, and to about 0.03 electron. So small an imbalance says little about the gradient."]}, "run_times": {"this_property": ["r²SCAN+rVV10 single point with electric field gradients (20 atoms, 84 k-points): 13 s on 16 vCPUs (AMD EPYC).", "r²SCAN+rVV10 single point (20 atoms, 84 k-points): 20 s on 16 vCPUs (AMD EPYC).", "Together these used 8.8 vCPU-minutes."]}}